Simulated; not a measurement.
{"formula": "RbK2Cu2F7", "space_group": "I4/mmm", "property": "magnetic ground state among collinear orders", "method": {"name": "r²SCAN+U (U = 3 eV on Cu)", "program": "dft", "known_error": "It can choose the wrong order, or give one to a crystal that really has none, and on three antiferromagnets of divalent Cu in our tests, r²SCAN with a U made the strongest coupling 1.3 to 1.9 times the measured one. Its competing phases and elements may have used any of our builds. Put on one zero, their energies agreed within 0.13 meV per atom in nine of ten, but about one magnetic run in fifty ended in another state."}, "notes": ["The moments are spins alone, and a site's is that within a sphere whose radius is about 0.4 of its atom's shortest bond.", "A label such as F2 counts that element's sites, in the structure's order.", "In our tests on five chlorides and bromides, the gap in r²SCAN with a U was up to 1.5 eV too narrow. We have tested no fluoride, whose gap may be several eV too narrow."], "caution": "Some of these results are doubtful; see the notes after them.", "values": {"magnetic_order": "antiferromagnetic", "kind_of_order_is_decided_in_this_method": true, "net_moment_μB_per_formula_unit": 0.0, "site_moments_μB": {"Cu": [0.8, -0.8], "F2": [0.06, -0.06]}, "list_of_orders": [{"order": "the ground state's order (spins opposed in all of the Cu–Cu pairs at 3.93 Å, all at 4.17 Å and half at 6.89 Å)", "energy_meV_per_magnetic_atom": -20}, {"order": "spins opposed in all of the Cu–Cu pairs at 3.93 Å, half at 4.17 Å and half at 6.89 Å", "energy_meV_per_magnetic_atom": -20}, {"order": "spins opposed in all of the Cu–Cu pairs at 3.93 Å, none at 4.17 Å and all at 6.89 Å", "energy_meV_per_magnetic_atom": -17.6}, {"order": "spins opposed in all of the Cu–Cu pairs at 3.93 Å, none at 4.17 Å and none at 6.89 Å", "energy_meV_per_magnetic_atom": -17.6}, {"order": "parallel spins", "energy_meV_per_magnetic_atom": 0}]}, "structure": {"cell": {"a": 4.174, "c": 20.31}, "sites": [["Rb", "2a", 0, 0, 0], ["K", "4e", 0, 0, 0.1816], ["Cu", "4e", 0, 0, 0.4033], ["F", "2b", 0, 0, 0.5], ["F", "4e", 0, 0, 0.3104], ["F", "8g", 0, 0.5, 0.0971]], "relaxed_in": "r²SCAN+U (U = 3 eV on Cu)", "starting_structure": "a calculated one from the Alexandria database"}, "ground_state": {"method": "r²SCAN+U", "program": "dft", "energy_above_hull_meV_per_atom": 23}, "notes_on_the_results": {"notes": ["By their coarse meshes of k-points, the list's energies can be several meV off.", "Spins are opposed in all of the Cu–Cu pairs at 3.93 Å and in all at 4.17 Å. The pairs that F bridges at over 140° are Cu–F–Cu at 3.93 Å (180°) and 4.17 Å (180°), all opposed.", "This is the lowest state found from nine collinear starts. The list's distances and energies, per Cu, are from rougher runs with fewer k-points, on the structure relaxed from parallel spins. With the full k-points, and relaxed only where that promised a gain, this state lies 20 meV per Cu below parallel spins. Relaxing this order promised next to no gain, so its structure is the one to which the parallel start relaxed. In rougher runs, whose k-points may differ, another magnetic order lies only 2.8 meV per Cu above the one that is given, and has a gap in r²SCAN+U that is about 0.4 eV narrower. The list leaves out further states, from −3.7 up.", "The electrons with a U may settle in several states, and this is the lowest that a search found in this cell."]}}